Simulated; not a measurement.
{"formula": "ZrCoNi4", "space_group": "F-43m", "property": "electric field gradients and quadrupole couplings", "method": {"name": "r²SCAN", "program": "our DFT code", "known_error": "In our tests on 74 crystals, none a known magnet or with a U, 83 quadrupole couplings lay typically 10% from the measured ones, but small ones can be far off, and in four salts with nearly degenerate d orbitals Fe's Mössbauer splittings were mostly 1.6 to 3 times too large."}, "notes": ["The gradients are for atoms at rest. Vzz is the tensor's principal value of largest size. A coupling is the size of eQVzz/h, for the isotope's tabulated quadrupole moment Q (Stone, IAEA, INDC(NDS)-0833, 2021).", "The gradient at Ni is less sure than the known error says. In our repeats of gradients over 0.3 × 10²¹ V/m² that passed our other checks, our DFT code's and VASP's sizes differed by over a quarter at 17 of 48 sites of Ni and 12 of 44 of Ir, against 4% of all others.", "The gradients are those of the magnetic state, whose order, uneven filling of the orbitals or slight distortion can give a site a gradient or an asymmetry that the structure's symmetry forbids. Where it makes a site's atoms differ, the largest is given. An NQR line leaves out the hyperfine field of that order, which would split it.", "The remaining notes are on the crystal's structure and ground state.", "r²SCAN puts the magnetic metals Cr, Fe and Co too low in energy beside many of their compounds, so one that has been made can seem unstable, most of all where that element is among its competing phases.", "r²SCAN can give a metal moments that are too large, or that the real one lacks, and can choose the wrong order."], "values": {"sites": {"Zr": {"Vzz_1e21_V_per_m2": 0.0}, "Co": {"Vzz_1e21_V_per_m2": 0.0}, "Ni": {"Vzz_1e21_V_per_m2": -1.13, "asymmetry": 0.0, "Vzz_axis": "along ⟨111⟩", "isotope": "61Ni", "quadrupole_coupling_size_MHz": 4.44, "highest_NQR_line_MHz": 2.22}}}, "structure": {"cell": {"a": 6.672}, "sites": [["Zr", "4a", 0, 0, 0], ["Co", "4c", 0.25, 0.25, 0.25], ["Ni", "16e", 0.6239, 0.6239, 0.6239]], "relaxed_in": "r²SCAN", "starting_structure": "a calculated one from the Alexandria database"}, "ground_state": {"method": "r²SCAN", "program": "our DFT code", "energy_above_hull_meV_per_atom": 29, "magnetic_order": "ferromagnetic"}, "notes_on_the_results": {"notes": ["Among the atoms of Ni, Vzz lies along 4 different directions.", "By Löwdin's projections, Ni's d orbitals hold 8.85 electrons, and dxy + dx²−y² − (dxz + dyz)/2 − dz² is +0.10, with z along the axis of Vzz. These counts move charge from anions to cations, so they compare only between sites with like neighbours, and to about 0.03 electron. A positive imbalance makes Vzz more positive, but uneven p orbitals, which aren't counted, often outweigh it."]}, "run_times": {"this_property": ["Our DFT code, r²SCAN single point with electric field gradients, 2 runs (6 atoms, spin-polarised): 94 s (14×14×14 k-mesh) and 2.4 min (17×17×17 k-mesh) on 4 vCPUs (AMD EPYC).", "Our DFT code, r²SCAN single point (6 atoms, 12×12×12 k-mesh, spin-polarised): 58 s on 4 vCPUs (AMD EPYC).", "Together these used 20 vCPU-minutes."]}}